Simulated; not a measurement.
{"material": "P6₄22 TaSi₂(0001) on R-3m PtCoO₂(0001)", "family": "joints between two conductors", "design": {"substrate": "PtCoO2", "film": "TaSi2", "fit": 1}, "method": "One abrupt interface between two stoichiometric slabs in vacuum, at 0 K, with the film strained to the substrate. Indices are on the axes of each space group's standard setting. Each crystal was relaxed beforehand in r²SCAN+rVV10 in VASP. The learned potential PET-MAD ranked its faces and endings, and with D3 chose the arrangement, and but for magnetic metals and some other magnets set the film's thinning and inner displacements and each slab's far face, which DFT holds as they are. r²SCAN+rVV10 in our DFT code (PAW, 480 eV, dipole correction) relaxed up to 6 Å on each side of the interface, and the same atoms of each slab alone, for up to three pairs of endings. The values are those of the pair with the highest work of separation less the cost of its two cuts, which is the potential's less what the bare slabs gain in DFT.", "check_against_measurements": {"summary": "The works were compared with published values for 30 pairs. The 6 pairs of solid elements, whose values rest on estimated surface energies, were 0.27 J/m² off (root mean square), but the 24 of a metal on a carbide, nitride or boride, mostly measured as liquid drops and then raised by 28% (the median by which the solid metals' calculated surface energies exceed their liquids' measured surface tensions), were 1.3 J/m² too high on average, and their differences hardly beat predicting none (1.15 against 1.26 J/m²). The work functions of 41 faces, nearly all of elements, were 0.31 eV off, and 0.11 eV too low on average. Works between other compounds, and the distance, are unchecked. About a fifth of the library was added after this comparison: most of its magnets, ordered alloys and semimetals, every crystal of over 24 atoms, and those with Pr, Nd or a noble gas.", "properties": {"work of separation": {"bar": "missed, with an error in a change of 1.18 J/m², against a bar of 0.45 and 1.44 for predicting no change", "least_change_taken_as_resolved": "1.45 J/m²"}, "contact potential": {"bar": "missed, with an error in a change of 0.41 eV, against a bar of 0.30 and 0.82 for predicting no change", "least_change_taken_as_resolved": "0.45 eV"}}}, "warnings": ["Nothing tests how far the two crystals would react in time, or whether this interface could be grown. Other faces, endings or oxygen contents can give very different values."], "substrate": {"formula": "PtCoO2", "space_group": "R-3m", "lattice_lengths_A": [2.815, 2.815, 17.819], "face": "(0001)", "cells_in_the_ending": 1, "outer_planes_before_relaxing": "Pt, O at 2.0 Å, Co at 3.0 Å", "on_the_relaxed_bare_face": "each element's outermost atom lies at a depth of 0.0 Å for Pt, 2.0 Å for O and 3.0 Å for Co", "bare_work_function_eV": 5.24}, "film": {"formula": "TaSi2", "space_group": "P6_422", "lattice_lengths_A": [4.767, 4.767, 6.553], "face": "(0001)", "cells_in_the_ending": 1, "outer_planes_before_relaxing": "TaSi₂, TaSi₂ at 2.2 Å", "on_the_relaxed_bare_face": "each element's outermost atom lies at a depth of 0.0 Å for Si and 0.2 Å for Ta", "note": "The lattice lengths are the unstrained crystal's, and the bare levels the strained film's.", "bare_work_function_eV": 4.37}, "fit": "1 cell of TaSi₂(0001) on 3 of PtCoO₂(0001), with [2-1-10] along [10-10], in 20.6 Å² and 42 atoms; the film is strained by +2.3% and +2.3% in the plane and −0.7% along its normal", "values": {"work_of_separation_J_per_m2": 6.88, "shortest_distance_across_A": 2.43, "contact_potential_eV": -0.88}, "standard_errors": {}, "definitions": {"work_of_separation_J_per_m2": "The energy to part the interface into two relaxed slabs, with the film still strained.", "shortest_distance_across_A": "The shortest distance between an atom of the substrate and one of the film.", "contact_potential_eV": "The film's work function less the substrate's, on the bare faces that join."}, "search": ["the learned potential PET-MAD, with D3's dispersion, relaxed 32 placings of 2 pairs of endings, and has a work of separation of 6.58 J/m² for this one", "PtCoO₂ ends, before relaxing and in one cell of its face, in Pt, O at 2.0 Å, Co at 3.0 Å", "TaSi₂ ends, before relaxing and in one cell of its face, in TaSi₂, TaSi₂ at 2.2 Å", "TaSi₂ is chiral, and the search may have laid it in either hand"], "other_endings": [], "bonding": "shortest distance across 2.43 Å (Si–Pt, the film's atom first); contacts within 1.17 times their covalent radii and 0.7 Å of both atoms' shortest: Si–Pt 29.1 per nm² at 2.43–2.57 Å, Ta–Pt 14.6 per nm² at 2.67–2.77 Å", "structure": {"cell_A": [[0.0, 4.876, 0.0], [-4.223, -2.438, 0.0], [0.0, 0.0, 35.84]], "symbols": "O Co O Pt O Co O Pt O Co O Pt O Co O Pt O Co O Pt O Co O Pt Ta Si Si Ta Si Si Ta Si Si Ta Si Si Ta Si Si Ta Si Si", "substrate_atoms": 24, "positions_from_the_learned_potential_A": [[-1.41, 0.81, 6.57], [-2.81, 1.62, 7.44], [-4.22, 2.44, 8.44], [-0.0, 4.88, 10.41], [-0.0, 0.0, 12.41], [-1.41, 0.82, 13.37], [-2.82, 1.63, 14.33], [-2.85, 1.6, 16.48], [-2.81, 3.25, 6.57], [-4.22, -0.81, 7.44], [-1.41, 2.44, 8.44], [-1.41, 2.44, 10.41], [-1.41, 2.44, 12.41], [-2.82, -1.62, 13.37], [-0.0, 1.63, 14.31], [-0.03, 1.61, 16.45], [-4.22, 0.81, 6.57], [-1.41, 4.06, 7.44], [-2.81, -0.0, 8.44], [-2.82, -0.0, 10.41], [-2.82, 0.0, 12.41], [-0.0, 3.25, 13.37], [-1.41, -0.81, 14.34], [-1.45, -0.82, 16.48], [-3.48, 2.07, 29.15], [-0.73, 2.04, 29.27], [-2.01, -0.34, 29.26], [-3.48, -0.37, 27.09], [-2.03, 2.12, 27.08], [-0.7, 4.44, 27.08], [-1.37, 0.84, 24.94], [-2.72, 3.28, 24.93], [-0.02, 3.29, 24.93], [-3.48, 2.07, 22.79], [-0.69, 2.11, 22.77], [-2.05, -0.42, 22.77], [-3.48, -0.37, 20.56], [-2.07, 2.17, 20.64], [-0.67, 4.41, 20.65], [-1.36, 0.85, 18.63], [-2.81, 3.25, 18.33], [-4.21, 0.85, 18.32]], "relaxed_positions_A": [[-1.41, 0.81, 6.57], [-2.81, 1.62, 7.44], [-4.22, 2.44, 8.44], [-0.0, 4.88, 10.41], [-0.01, 0.0, 12.41], [-1.42, 0.81, 13.38], [-2.83, 1.63, 14.35], [-2.85, 1.6, 16.51], [-2.81, 3.25, 6.57], [-4.22, -0.81, 7.44], [-1.41, 2.44, 8.44], [-1.41, 2.44, 10.41], [-1.42, 2.44, 12.41], [-2.83, -1.63, 13.37], [-0.01, 1.63, 14.33], [-0.05, 1.64, 16.45], [-4.22, 0.81, 6.57], [-1.41, 4.06, 7.44], [-2.81, -0.0, 8.44], [-2.82, -0.0, 10.41], [-2.82, 0.0, 12.41], [-0.01, 3.25, 13.37], [-1.42, -0.82, 14.35], [-1.47, -0.79, 16.49], [-3.46, 2.06, 29.27], [-0.71, 2.03, 29.39], [-1.98, -0.34, 29.38], [-3.46, -0.38, 27.21], [-2.01, 2.12, 27.21], [-0.68, 4.44, 27.2], [-1.35, 0.84, 25.06], [-2.7, 3.28, 25.05], [0.0, 3.28, 25.05], [-3.45, 2.06, 22.88], [-0.67, 2.1, 22.87], [-2.01, -0.43, 22.87], [-3.45, -0.37, 20.65], [-2.01, 2.17, 20.72], [-0.67, 4.4, 20.72], [-1.3, 0.86, 18.67], [-2.78, 3.25, 18.38], [-4.19, 0.83, 18.38]], "largest_force_eV_per_A": 0.038}, "run_times": ["structure search with the learned potential PET-MAD and D3 (42 atoms): 143 s on 16 vCPUs (Intel Xeon).", "r²SCAN+rVV10 relaxation of a slab in our DFT code, 3 runs (18 to 42 atoms): 51 to 76 s each on 16 vCPUs (Intel Xeon).", "r²SCAN+rVV10 single point of a slab in our DFT code, 3 runs (18 to 42 atoms): 18 to 121 s each on 16 vCPUs (Intel Xeon)."]}